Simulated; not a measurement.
{"formula": "TiS2", "space_group": "P-3m1", "property": "electronic permittivity and Born charges", "method": {"name": "HSE06 perturbation theory, with the ions held, on the structure from r²SCAN+rVV10", "program": "dft", "known_error": "In our tests of HSE06 on 19 crystals without moments, the electronic permittivity was typically 2% from the measured one, and at worst 35% too low."}, "notes": ["The indices and the reflectance, at normal incidence, hold well below the gap and above the vibrations, and the polarisability is by Clausius and Mossotti's relation. A single permittivity is a mean over directions, and the single index and the reflectance follow from the mean electronic permittivity. The principal indices are listed lowest first, and the birefringence is their spread.", "Tensors have x along a and y in the plane of a and b, and a Born tensor is that of the atom at its site's listed position, with a row for each direction of the field.", "The structure's stability wasn't tested in HSE06."], "caution": "Some of these results are doubtful; see the notes after them.", "values": {"electronic_permittivity": 11.9, "refractive_index": 3.45, "principal_refractive_indices": [2.516, 3.836, 3.836], "birefringence": 1.32, "reflectance_below_the_gap": 0.303, "electronic_polarisability_Å3_per_formula_unit": 10.8, "electronic_permittivity_tensor": [[14.7, 0, 0], [0, 14.7, 0], [0, 0, 6.33]], "born_charges_e": [{"site": "Ti", "mean": 5.64, "tensor": [[7.56, 0, 0], [0, 7.56, 0], [0, 0, 1.81]]}, {"site": "S", "mean": -2.82, "tensor": [[-3.78, 0, 0], [0, -3.78, 0], [0, 0, -0.9]]}]}, "measured": ["Measured: electronic permittivity 13.7 (in the basal plane, infrared reflectivity).", "Measured: refractive index 3.7.", "Measured: refractive index 3.79 (at 589 nm, only one index listed)."], "structure": {"cell": {"a": 3.411, "c": 5.74}, "sites": [["Ti", "1a", 0, 0, 0], ["S", "2d", "1/3", "2/3", 0.2448]], "relaxed_in": "r²SCAN+rVV10", "starting_structure": "a measured one from the Crystallography Open Database"}, "ground_state": {"method": "r²SCAN+rVV10", "program": "dft", "energy_above_hull_meV_per_atom": 0, "magnetic_order": "none"}, "notes_on_the_results": {"notes": ["Where the gap without exact exchange is narrow or closed, as it is here, HSE06's electronic permittivity can be far off.", "The remaining notes are on the crystal's structure and ground state.", "In r²SCAN+rVV10, a gap as narrow as this crystal's is often half the real one, or less."]}, "run_times": {"this_property": ["HSE06 single point (3 atoms, 196 k-points): 10 s on 16 vCPUs (Intel Xeon).", "HSE06 DFPT permittivity and Born charges with their ground state (3 atoms, 196 k-points, 1,568-point k-mesh for the field's response in a reduced basis, 48-point k-mesh for the exact exchange in that response): 3.1 min on 16 vCPUs (AMD EPYC).", "Together these used 52 vCPU-minutes."]}}